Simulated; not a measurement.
{"reaction": "SnH2(NMe2)2 → SnH2(NMe2) + NMe2", "what": "Loss of NMe2 from bis(dimethylamido)dihydridotin as a radical, in the gas", "ligands": {"NMe2": "dimethylamido"}, "about": "Each species is calculated as one uncharged molecule in vacuum, in its lowest form found, whatever its form in a real solid, liquid or vapour. Molecules are chosen to fill series, and some have never been made.", "series": ["Loss of NMe2 from MH2(NMe2)2 as a radical, in the gas", "Loss of X from SnH2X2 as a radical, in the gas", "Loss of NMe2 from Sn(NMe2)2Z2 as a radical, in the gas", "Loss of NMe2 from Sn(NMe2)ₙH₄₋ₙ as a radical, in the gas"], "method": {"program": "The DFT code, in Gaussian basis sets, with all electrons and scalar relativity (X2C).", "structures": "Shapes, conformers and spins were searched with the learned potential OrbMol-v2. The lowest few of each spin were then relaxed in PBE0-D3(BJ), which also gave the harmonic vibrations. That used x2c-TZVPPall on C and H, and the energies' basis on other atoms.", "energies": "Single points on those structures, each with a search for lower electronic states, in x2c-TZVPPall (quadruple zeta from K on) with added diffuse functions, and with no counterpoise correction. Open shells are unrestricted, and so is a singlet where that lowers it. Each species has the spin that is lowest in ωB97M-V, which is the main method. ωB97M(2) is a double hybrid.", "CCSD(T)": "On restricted Hartree–Fock orbitals, in x2c-TZVPPall, plus MP2's change on going to x2c-QZVPPall with added diffuse functions. Hf to Hg instead have cc-pwCVTZ-PP and cc-pwCVQZ-PP, with core potentials. The valence is correlated, with any shells just under it, and the rest is frozen. It isn't extrapolated to a complete basis.", "thermal_terms": "An ideal gas at 1 bar, of rigid rotors with PBE0-D3(BJ)'s unscaled harmonic vibrations. The entropy of modes under about 100 cm⁻¹ is damped by Grimme's formula. Only one conformer counts, so entropies and free energies of floppy molecules are rough. All the methods share these terms, and the spin–orbit shift.", "charges_and_bond_orders": "Intrinsic charges and spin populations come from the DFT code's own form of intrinsic atomic orbitals, and bond orders are Wiberg–Mayer indices in similar orbitals.", "spin_orbit_coupling": "Its shift is that of self-consistent two-component PBE0, in a triple-zeta basis with spin–orbit core potentials on heavy atoms. A light degenerate radical has its first-order lowering instead, and a free F, Cl or Br atom has its hydride's shift plus that lowering (an atom's from the DFT code's built-in PBE atom)."}, "check_against_measurements": "This reaction counts as unchecked, as the check had too few cases like it. On 36 measured main-group bond enthalpies (nearly all to H, halogens or alkyls, and none of them to Ga or In), ωB97M-V is off by a mean of 10 kJ/mol (3.1%), and passes the marks that were set beforehand.", "check_of_the_search": "Of 139 random reactions that were searched again, with 2.5 times the effort and other random starts, 0 of 263 species and 2 of 32 saddles came out over 4 kJ/mol lower. The largest fall in a barrier was 41 kJ/mol (13%). The reaction enthalpies moved by a mean of 0.1 kJ/mol (0.04%). That leaves out 1 whose repeat hadn't ended.", "products_less_reactants": {"enthalpy_at_298_K_kJ_per_mol": {"ωB97M-V": 242.6, "PBE0-D3(BJ)": 224.9, "r²SCAN-D4": 205.2, "ωB97M(2)": 252.3, "CCSD(T)": 251.4}, "agreement": "The 5 values agree on its sign. They span 47 kJ/mol, or 19% of ωB97M-V's.", "its_parts_kJ_per_mol": {"ωB97M-V electronic energy": 255.8, "spin–orbit shift": -0.3, "PBE0-D3(BJ) zero-point energy": -15.1, "heating to 298 K": 2.2}, "PBE0-D3(BJ)_entropy_at_298_K_J_per_mol_K": 193, "ωB97M-V_Gibbs_energy_at_1_bar_kJ_per_mol": {"298 K": 185, "500 K": 144, "700 K": 104}, "D3(BJ)_dispersion's_part_of_PBE0's_value_kJ_per_mol": 13.1}, "the_broken_bond_in_PBE0-D3(BJ)": {"ligand": "NMe2", "distances_Å": {"Sn–N": 2.02}, "bond_order": 0.82, "relaxed_force_constant_N_per_m": 269, "ligand's_intrinsic_charge_e": -0.37, "ligand's_Bader_charge_e": -0.54, "electronic_energy_to_part_the_unrelaxed_fragments_kJ_per_mol": 265, "their_relaxation_afterwards_kJ_per_mol": {"the rest": -27, "the ligand": -2}}, "ceilings_on_the_rate": {"method": "A rough ceiling, as no path was searched: the equilibrium constant, times the rate at which the two products would rejoin if every collision of hard spheres 5 Å across did so, and at most kT/h. A barrier to rejoining, a change of spin or the need to line up makes the real rate lower, perhaps by powers of ten. It's the forward rate alone, in the high-pressure limit, so a small molecule at a reactor's pressure can be far slower, and a surface far faster. The rates aren't checked against measurements, and an error of 10 kJ/mol changes one 8-fold at 300 °C. The methods share their entropies, whose error can be tenfold too, and isn't in the spread.", "200 °C": {"log10_of_the_rate_per_s": {"ωB97M-V": -6.7, "PBE0-D3(BJ)": -4.8, "r²SCAN-D4": -2.6, "ωB97M(2)": -7.8, "CCSD(T)": -7.7}, "spread_across_methods_in_powers_of_ten": 5.2, "in_ωB97M-V": {"set_by": "the products' parting", "ΔH_kJ_per_mol": 241, "log10_of_the_prefactor_of_exp(−ΔH/RT)_per_s": 19.9}}, "300 °C": {"log10_of_the_rate_per_s": {"ωB97M-V": -2.1, "PBE0-D3(BJ)": -0.4, "r²SCAN-D4": 1.4, "ωB97M(2)": -2.9, "CCSD(T)": -2.9}, "spread_across_methods_in_powers_of_ten": 4.3, "in_ωB97M-V": {"set_by": "the products' parting", "ΔH_kJ_per_mol": 240, "log10_of_the_prefactor_of_exp(−ΔH/RT)_per_s": 19.9}}, "400 °C": {"log10_of_the_rate_per_s": {"ωB97M-V": 1.2, "PBE0-D3(BJ)": 2.6, "r²SCAN-D4": 4.1, "ωB97M(2)": 0.5, "CCSD(T)": 0.5}, "spread_across_methods_in_powers_of_ten": 3.7, "in_ωB97M-V": {"set_by": "the products' parting", "ΔH_kJ_per_mol": 239, "log10_of_the_prefactor_of_exp(−ΔH/RT)_per_s": 19.8}}}, "species": [{"species": "SnH2(NMe2)2", "name": "bis(dimethylamido)dihydridotin", "formula": "C4H14N2Sn", "spin": "singlet", "starts_relaxed": {"by the learned potential": 32, "by DFT, until clearly higher": 3}, "in_PBE0-D3(BJ)": {"bonds_to_the_centre": [{"ligand": "H", "count": 2, "distances_Å": {"Sn–H": 1.718}, "bond_order": 0.89, "relaxed_force_constant_N_per_m": 210, "ligand's_intrinsic_charge_e": -0.17}, {"ligand": "NMe2", "count": 2, "distances_Å": {"Sn–N": 2.02}, "bond_order": 0.82, "relaxed_force_constant_N_per_m": 269, "ligand's_intrinsic_charge_e": -0.37}], "angles_degrees": {"H–Sn–H": [113], "H–Sn–N": [105, 116], "N–Sn–N": [101]}, "centre's_charge_e": {"intrinsic": 1.07, "Bader": 1.79}, "dipole_moment_D": 0.39, "highest_filled_level_eV": -5.91, "orbital_gap_eV": 5.65, "zero_point_energy_kJ_per_mol": 463.2, "entropy_at_298_K_J_per_mol_K": 438, "strongest_harmonic_infrared_bands_[cm⁻¹,km/mol]": [[605, 219], [991, 168], [1897, 345], [2949, 497], [3011, 220]], "atoms_Å": "Sn 0.000 0.000 0.000; H -0.338 1.185 -1.197; H 0.571 0.667 1.477; C 2.765 -1.162 -0.231; N 1.369 -1.403 -0.489; C 1.143 -2.189 -1.676; H 3.277 -0.627 -1.048; H 2.894 -0.577 0.683; H 3.295 -2.113 -0.089; H 1.542 -1.721 -2.592; H 0.075 -2.362 -1.820; H 1.627 -3.170 -1.579; C -1.703 -2.239 1.003; N -1.686 -1.109 0.107; C -2.971 -0.470 -0.018; H -0.715 -2.702 1.050; H -2.407 -2.998 0.640; H -2.009 -1.978 2.029; H -2.920 0.369 -0.716; H -3.367 -0.090 0.938; H -3.710 -1.179 -0.411"}}, {"species": "SnH2(NMe2)", "name": "(dimethylamido)dihydridotin", "formula": "C2H8NSn", "spin": "doublet", "⟨S²⟩_in_ωB97M-V": 0.757, "starts_relaxed": {"by the learned potential": 24, "by DFT, until clearly higher": 1}, "in_PBE0-D3(BJ)": {"bonds_to_the_centre": [{"ligand": "H", "count": 2, "distances_Å": {"Sn–H": 1.736}, "bond_order": 0.94, "relaxed_force_constant_N_per_m": 190, "ligand's_intrinsic_charge_e": -0.14}, {"ligand": "NMe2", "count": 1, "distances_Å": {"Sn–N": 2.047}, "bond_order": 1.0, "relaxed_force_constant_N_per_m": 235, "ligand's_intrinsic_charge_e": -0.22}], "angles_degrees": {"H–Sn–H": [109], "H–Sn–N": [101]}, "centre's_charge_e": {"intrinsic": 0.51, "Bader": 1.12}, "centre's_intrinsic_spin_population": 0.58, "dipole_moment_D": 1.31, "highest_filled_level_eV": -5.5, "orbital_gap_eV": 2.67, "zero_point_energy_kJ_per_mol": 245.4, "entropy_at_298_K_J_per_mol_K": 351, "strongest_harmonic_infrared_bands_[cm⁻¹,km/mol]": [[664, 141], [1786, 199], [1827, 282], [2976, 232], [3021, 76]], "atoms_Å": "Sn 0.000 0.000 0.000; H 1.672 -0.406 0.227; H -0.650 -0.994 -1.267; C -0.279 -0.642 2.961; N -0.843 -0.861 1.655; C -2.252 -1.146 1.694; H -0.759 0.188 3.498; H -0.403 -1.541 3.579; H 0.790 -0.432 2.891; H -2.642 -1.308 0.688; H -2.836 -0.342 2.165; H -2.434 -2.060 2.275"}}, {"species": "NMe2", "name": "dimethylaminyl radical", "formula": "C2H6N", "smiles": "C[N]C", "spin": "doublet", "⟨S²⟩_in_ωB97M-V": 0.754}], "run_times": ["search over shapes, conformers and spins, with the learned potential OrbMol-v2, 3 runs (9 to 21 atoms): 11 to 220 s each on 4 vCPUs (AMD EPYC).", "PBE0-D3(BJ) relaxations and vibrations, in the DFT code (21 atoms): 443 s on 8 vCPUs (AMD EPYC).", "single points in four functionals, with PBE0's charges and bond orders, in the DFT code (21 atoms): 181 s on 8 vCPUs (AMD EPYC).", "PBE0-D3(BJ) relaxations and vibrations, in the DFT code, 2 runs (9 to 12 atoms): 16 to 163 s each on 4 vCPUs (AMD EPYC).", "single points in four functionals, with PBE0's charges and bond orders, in the DFT code, 2 runs (9 to 12 atoms): 31 to 106 s each on 4 vCPUs (AMD EPYC).", "PBE0 single points without and with spin–orbit coupling, in the DFT code (21 atoms): 15 s on 8 vCPUs (AMD EPYC).", "CCSD(T) in a triple-zeta basis, and MP2 in a quadruple-zeta one, in the DFT code (21 atoms): 338 s on 32 vCPUs (Intel Xeon).", "PBE0 single points without and with spin–orbit coupling, in the DFT code, 2 runs (9 to 12 atoms): 23 to 36 s each on 4 vCPUs (AMD EPYC).", "CCSD(T) in a triple-zeta basis, and MP2 in a quadruple-zeta one, in the DFT code (12 atoms): 174 s on 16 vCPUs (AMD EPYC).", "CCSD(T) in a triple-zeta basis, and MP2 in a quadruple-zeta one, in the DFT code (9 atoms): 28 s on 8 vCPUs (AMD EPYC).", "PBE0-D3(BJ) single points of the two unrelaxed fragments, in the DFT code (12 atoms): 9 s on 4 vCPUs (AMD EPYC)."]}